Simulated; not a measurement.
{"formula": "Na3Pu2F8", "space_group": "Cmmm", "property": "plasma frequency and Fermi velocity", "method": {"name": "r²SCAN+U (U = 1 eV on Pu)", "program": "The DFT code and BoltzTraP2 26.3.1", "known_error": "In our tests on 28 metals, its plasma frequencies missed the measured ones by 13% in the median and were mostly too high, most of all in the magnets Fe and FeSn, at 1.7 and 2.6 times the measured."}, "notes": ["BoltzTraP2 interpolated the bands from 501 irreducible k-points. The sums over the Fermi surface are at 300 K, without spin–orbit coupling. The plasma frequency is Drude's, unscreened. All electrons are taken to have one mean free path λ, which isn't calculated. Correlations that make electrons heavier are left out.", "In reality an actinide's 5f bands are much changed by spin–orbit coupling and by correlation, which are left out, so these figures are only a rough guide wherever those bands reach the Fermi level.", "These figures depend on the U, and this method can leave a real Mott insulator metallic.", "These are the figures of the magnetic order that is given, and can change much with that order.", "The remaining notes are on the crystal's structure and ground state.", "The ground state's moments on plutonium are the spins alone, without the orbital moments that spin–orbit coupling brings. The real moments on plutonium, and their order, may be quite different, and in many such metals they vanish.", "r²SCAN+U can choose the wrong magnetic order, or give one to a crystal that really has none."], "caution": "Some of these results are doubtful; see the notes after them.", "values": {"plasma_frequency_eV": 0.71, "rms_fermi_velocity_1e5_m_per_s": 0.78, "resistivity_times_mean_free_path_1e-16_ohm_m2": 80.2, "lowest_plasma_frequency_eV": 0.06, "highest_plasma_frequency_eV": 1.05, "resistivity_times_mean_free_path_along_best_axis_1e-16_ohm_m2": 38.2, "resistivity_times_mean_free_path_along_worst_axis_1e-16_ohm_m2": null, "spin_polarisation_of_current_percent": 100}, "structure": {"cell": {"a": 7.999, "b": 11.516, "c": 3.952}, "sites": [["Na", "2a", 0, 0, 0], ["Na", "4h", 0.2733, 0, 0.5], ["Pu", "4i", 0, 0.2631, 0], ["F", "4j", 0, 0.1249, 0.5], ["F", "4j", 0, 0.3787, 0.5], ["F", "8p", 0.2385, 0.1234, 0]], "relaxed_in": "r²SCAN+U (U = 1 eV on Pu)", "starting_structure": "a calculated one from the Alexandria database"}, "ground_state": {"method": "r²SCAN+U", "program": "dft", "energy_above_hull_meV_per_atom": 72, "magnetic_order": "ferromagnetic", "kind_of_order_is_decided_in_this_method": false}, "notes_on_the_results": {"notes": ["The plasma frequency is 1.05 eV along c, 0.63 along a and 0.06 along b, with a root mean square of 0.71.", "The resistivity times λ is 38.2 × 10⁻¹⁶ Ω m² along c, 90.1 along a and 9100 along b, with a harmonic mean of 80.2. A product of over 999 isn't given as a value, since it is only rough, and the k-mesh's noise can make it far too low.", "The mean plasma frequency is 0.71 eV for the majority spin and 0.00 eV for the minority spin, which add in squares. In these sums the two spins have 0.44 and 0.00 states per eV and atom. With one relaxation time, the current's spin polarisation is 100%, in favour of the majority spin.", "A plasma frequency under 0.2 eV may be mostly the k-mesh's noise.", "The remaining notes are on the crystal's structure and ground state.", "The lowest calculated mixture of competing phases rests on the fitted energy of Pu, with which that metal's compounds can be off by 1 eV for each of its atoms. Alloys and other metal-rich compounds of Pu are left out in r²SCAN+U, and one of them might lower the mixture.", "The magnetic order is undecided, since the lowest states are too close to rank with confidence.", "The crystal comes out as a metal with its U, which suits insulators: a U favours moments, and an order of charges or orbitals that would open a gap can be missed."]}, "run_times": {"this_property": ["r²SCAN+U single point with band energies, 5 runs (13 atoms, 720 k-points, spin-polarised): from 53 s (bands at 320 k-points) to 2.1 min (bands at 198 k-points) on 16 vCPUs, summing to 7.9 min.", "BoltzTraP2, band interpolation and Boltzmann transport, 3 runs (13 atoms, 3 bands): from 4 s (81 irreducible k-points) to 6 s (501 irreducible k-points) on 4 vCPUs (AMD EPYC), summing to 14 s.", "Together these used 2.1 vCPU-hours."]}}